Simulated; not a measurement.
{"formula": "SrPtAl2Ge", "space_group": "I4mm", "property": "optical response and colour of a metal", "method": {"name": "r²SCAN", "program": "dft", "known_error": "In our tests on 21 metals, its reflectance near 633 nm missed the measured one by 4 percentage points in the median, but by 19 to 28 in copper, TiN and AuAl₂, and in an earlier test by 38 in VN."}, "notes": ["The spectrum is that of independent particles, without local fields or spin–orbit coupling. The free electrons' damping isn't calculated, but taken as 0.1 eV. The transitions between bands are smeared by 0.1 eV, and their lifetimes, which would smooth peaks and dips, are left out.", "A reflectance is a flat surface's at normal incidence, and the colour is that of its mirror reflection in daylight. They and ε are means over polarisations. The film is free-standing and has that mean ε, and the sunlight is AM1.5G. The sphere is far smaller than the wavelength, and a value for a range is a mean over photon energy.", "The lowest plasmon is taken as the first energy at which ε₁ rises through zero with an ε₂ under 2, or under 5 if that zero is sharp. The strongest peak of energy loss can lie far higher. Over 8 eV ε₁ often grazes zero, so the plasmon can be many eV wide, and another zero could have counted. Its energy hasn't been tested against measurement."], "values": {"unscreened_plasma_energy_of_free_electrons_eV": 4.59, "least_unscreened_plasma_energy_over_polarisations_eV": 3.74, "polarisation_of_plasmon_and_onset": "across c", "lowest_plasmon_eV": 14.33, "interband_onset_eV": null, "reflectance_percent": {"450 nm": 54, "550 nm": 52, "633 nm": 49, "650 nm": 48}, "permittivity_at_633_nm": {"ε1": 9.7, "ε2": 20}, "interband_ε2": {"0.5 eV": 17, "0.75 eV": 15, "1 eV": 12, "1.25 eV": 14, "1.5 eV": 14, "2 eV": 20, "3 eV": 16, "5 eV": 7.9}, "colour_CIELAB": {"L*": 77, "a*": -2, "b*": -3, "C*": 4}, "sunlight_absorbed_by_an_opaque_piece_percent": 48, "daylight_through_a_10_nm_film_percent": 20, "width_of_hyperbolic_range_eV": 0.0, "absorption_of_a_small_sphere_in_water_um2_per_um3": {"400 to 700 nm": 12, "700 to 1350 nm": 7.1}, "mean_interband_ε2_from_800_to_2500_nm": 14}, "structure": {"cell": {"a": 4.235, "c": 11.227}, "sites": [["Sr", "2a", 0, 0, 0], ["Pt", "2a", 0, 0, 0.3632], ["Al", "4b", 0, 0.5, 0.2474], ["Ge", "2a", 0, 0, 0.5971]], "relaxed_in": "r²SCAN", "starting_structure": "a guess, made by putting other elements into another crystal's structure, and relaxing or resizing it with learned potentials"}, "ground_state": {"method": "r²SCAN", "program": "dft", "energy_above_hull_meV_per_atom": 0, "magnetic_order": "none"}, "notes_on_the_results": {"notes": ["The free electrons' plasma energy is 4.59 eV (5.0 across c and 3.7 along c). The plasmon is given for light polarised across c, where the crystal conducts best. That polarisation's ε₁ first rises through zero at 1.13 eV, but with an ε₂ of 12 that is too damped to count as a plasmon. The lowest zero that is sharp, or has little loss, is the plasmon at 14.33 eV.", "Up to 8 eV, the mean ε₂ of the transitions between bands has local peaks of 17 at 0.6 eV and 23 at 2.4 eV. For light polarised across c, the ε₂ of the transitions between bands is already over 1 at 0.3 eV, the lowest energy that is looked at, so no onset is given. A clear window, in which it stays under 1 just above the plasmon, is looked for only where the plasmon lies under 5 eV.", "At 633 nm, depending on the polarisation, it reflects 47% across c and 52% along c, a contrast of 5 points.", "Between 0.5 and 5 eV, a small sphere of it in water absorbs with its most prominent peak at 1.06 eV, where its cross-section for each volume is 8.4 μm² per μm³ and ε is −2.7 + 12i for the polarisation that absorbs most. By 5 eV that cross-section has risen further, to 66. The sphere's plasmon needs ε₁ near −3.5 and a small ε₂.", "From 0.94 eV to 1.12 eV, ε₁ is negative for one polarisation and positive for another, and that is the widest of several such stretches. But to count as hyperbolic it has to be larger in size than ε₂ in both, and no such range is 0.05 eV wide. Within that stretch it comes nearest at 1.05 eV, where ε is −3.2 + 12i across c and 4.4 + 17i along c."]}, "run_times": {"this_property": ["r²SCAN single point with independent-particle optics (5 atoms, 576 k-points, 40 empty bands): 3.0 min on 4 vCPUs (AMD EPYC)."]}}